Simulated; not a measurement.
{"formula": "PtAg2Zn5", "space_group": "I4/mmm", "property": "plasma frequency and Fermi velocity", "method": {"name": "r²SCAN", "program": "The DFT code and BoltzTraP2 26.3.1", "known_error": "In our tests on 28 metals, its plasma frequencies missed the measured ones by 13% in the median and were mostly too high, most of all in the magnets Fe and FeSn, at 1.7 and 2.6 times the measured."}, "notes": ["BoltzTraP2 interpolated the bands from 1066 irreducible k-points. The sums over the Fermi surface are at 300 K, without spin–orbit coupling. The plasma frequency is Drude's, unscreened. All electrons are taken to have one mean free path λ, which isn't calculated. Correlations that make electrons heavier are left out."], "structure": {"cell": {"a": 4.007, "c": 14.705}, "sites": [["Pt", "2a", 0, 0, 0], ["Ag", "4e", 0, 0, 0.2494], ["Zn", "2b", 0, 0, 0.5], ["Zn", "8g", 0, 0.5, 0.119]], "relaxed_in": "r²SCAN", "starting_structure": "a calculated one from the Alexandria database"}, "values": {"plasma_frequency_eV": 7.54, "rms_fermi_velocity_1e5_m_per_s": 11.3, "resistivity_times_mean_free_path_1e-16_ohm_m2": 10.2, "lowest_plasma_frequency_eV": 6.8, "highest_plasma_frequency_eV": 7.88, "resistivity_times_mean_free_path_along_best_axis_1e-16_ohm_m2": 9.47, "resistivity_times_mean_free_path_along_worst_axis_1e-16_ohm_m2": 11.9}, "ground_state": {"method": "r²SCAN", "program": "dft", "energy_above_hull_meV_per_atom": 31, "magnetic_order": "none"}, "notes_on_the_results": {"notes": ["The plasma frequency is 7.88 eV in the ab plane and 6.80 along c, with a root mean square of 7.54. On their own k-mesh, these sums have 0.25 states per eV and atom at the Fermi level.", "The resistivity times λ is 9.47 × 10⁻¹⁶ Ω m² in the ab plane and 11.9 along c, with a harmonic mean of 10.2."]}, "run_times": {"this_property": ["r²SCAN single point with band energies, 2 runs (8 atoms, 400 k-points): 17 s (bands at 87 k-points) and 19 s (bands at 161 k-points) on 4 vCPUs (AMD EPYC).", "r²SCAN single point with band energies, 5 runs (8 atoms, 400 k-points): from 11 s (bands at 320 k-points) to 16 s (bands at 1,066 k-points) on 16 vCPUs (AMD EPYC), summing to 66 s.", "BoltzTraP2, band interpolation and Boltzmann transport, 4 runs (8 atoms, 5 bands): from 14 s (161 irreducible k-points) to 15 s (1,066 irreducible k-points) on 4 vCPUs (AMD EPYC), summing to 59 s.", "Together these used 24 vCPU-minutes."]}}